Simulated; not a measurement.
{"material": "amorphous Ta₀.₈Hf₀.₂O₂.₄ on 4H-SiC", "family": "amorphous insulators on GaN and silicon carbide", "design": {"channel": "4H-SiC", "host": "Ta", "guest": "Hf", "share": 0.2, "nitrogen": 0}, "what": "one periodic stack of amorphous Ta₀.₈Hf₀.₂O₂.₄ and 4H-SiC(0001), with two interfaces", "formula": "Hf5Ta20C120H24O72Si120", "method": "Quenched from the melt with the learned potential PET-MAD, and partly relaxed in r²SCAN with the channel's inner planes held. The barriers use this stack's line-up, HSE06 edges for the channel, and dielectric-dependent PBE0 edges for the vibrating glass. The channel is two mirrored halves, whose backs are capped with hydrogen and face each other across a gap.", "check_against_measurements": {"summary": "Barriers for holes were compared with 18 photoemission values from three groups, mostly of simple oxides on GaN. A change of insulator within one group's values was 0.63 eV off, against 1.03 eV for predicting no change, but among the metal oxides alone it was hardly better than predicting no change. Barriers for electrons failed the same check (1.6 eV off, no better than no change), and oxynitrides, the interface's own dipole and the other properties are unchecked.", "properties": {"barrier for holes": {"bar": "missed, with an error in a change of 0.63 eV, where 0.5 was allowed and predicting no change gives 1.03", "least_change_taken_as_resolved": "0.65 eV"}}, "failed": {"barrier for electrons": "an error in a change of 1.63 eV, against a bar of 0.50 and 1.60 for predicting no change"}}, "known_limit": "Against 12 measured cases on GaN and SiC, ten of this method's conduction edges were within about 0.8 eV, as often high as low. MgO's was about 3 eV too low, and that of an oxide of Al and Ti 1.5 eV too high. So a change in the barrier for electrons between insulators was no better than predicting none.", "caveats": ["By our own rule, a cell is partly crystallised if its cations' strongest Bragg peak is over half a perfect crystal's. Glassy ones have 0.15 to 0.4 of it, and some lie between.", "The hybrid's gaps of these glasses can miss those of real films by about 2 eV either way. Silica's is 9.9 eV against a measured 8.9 (Afanas'ev and Stesmans, 2000), and MgO's barriers on GaN are 2.3 eV for holes and 0.1 for electrons, against a measured 1.2 and 2.8 (Supardan and colleagues, 2019)."], "quench_ps": 13.8, "partly_crystallised": false, "strongest_bragg_peak_of_the_cations": 0.311, "barriers_ev": {"electrons": 0.276, "holes": 2.344}, "r2scan_gap_at_one_k_point_ev": 2.389, "largest_force_left_ev_angstrom": 0.114, "structure_from_learned_potential": {"lattice_angstrom": [[9.228, 5.328, 0.0], [-9.228, 5.328, 0.0], [0.0, 0.0, 43.223]], "sites_fractional": [["Si", 0.0013, 0.5012, 0.6333], ["Si", 0.1662, 0.8331, 0.6332], ["Si", 0.0013, 0.0022, 0.6334], ["Si", 0.1668, 0.3358, 0.6333], ["Si", 0.3343, 0.6663, 0.6346], ["Si", 0.3369, 0.1667, 0.6351], ["Si", 0.5042, 0.5018, 0.6344], ["Si", 0.6656, 0.8336, 0.6349], ["Si", 0.5005, 0.0026, 0.6349], ["Si", 0.6674, 0.3353, 0.6347], ["Si", 0.8352, 0.6681, 0.6337], ["Si", 0.8364, 0.1665, 0.6351], ["C", 0.1688, 0.6668, 0.6193], ["C", 0.3334, 0.9998, 0.6195], ["C", 0.1698, 0.1691, 0.6202], ["C", 0.336, 0.5011, 0.62], ["C", 0.4991, 0.8342, 0.6204], ["C", 0.5012, 0.3343, 0.6196], ["C", 0.6689, 0.6686, 0.6196], ["C", 0.8327, 0.9995, 0.6198], ["C", 0.6694, 0.1685, 0.6207], ["C", 0.8344, 0.5008, 0.6196], ["C", 0.0003, 0.8349, 0.6193], ["C", 0.9997, 0.334, 0.6191], ["Si", 0.1674, 0.6667, 0.5757], ["Si", 0.3334, 0.0, 0.576], ["Si", 0.1676, 0.1672, 0.5761], ["Si", 0.3339, 0.5002, 0.576], ["Si", 0.4995, 0.8335, 0.5763], ["Si", 0.5, 0.3334, 0.5761], ["Si", 0.6671, 0.6671, 0.576], ["Si", 0.8328, 0.9997, 0.5761], ["Si", 0.6673, 0.1671, 0.5765], ["Si", 0.8332, 0.4998, 0.5759], ["Si", 0.9997, 0.8336, 0.5757], ["Si", 0.9994, 0.3332, 0.5757], ["C", 0.1667, 0.5, 0.5613], ["C", 0.3333, 0.8333, 0.5613], ["C", 0.1667, 1.0, 0.5613], ["C", 0.3333, 0.3333, 0.5613], ["C", 0.5, 0.6667, 0.5613], ["C", 0.5, 0.1667, 0.5613], ["C", 0.6667, 0.5, 0.5613], ["C", 0.8333, 0.8333, 0.5613], ["C", 0.6667, 1.0, 0.5613], ["C", 0.8333, 0.3333, 0.5613], ["C", 0.0, 0.6667, 0.5613], ["C", 0.0, 0.1667, 0.5613], ["Si", 0.1667, 0.5, 0.5175], ["Si", 0.3333, 0.8333, 0.5175], ["Si", 0.1667, 1.0, 0.5175], ["Si", 0.3333, 0.3333, 0.5175], ["Si", 0.5, 0.6667, 0.5175], ["Si", 0.5, 0.1667, 0.5175], ["Si", 0.6667, 0.5, 0.5175], ["Si", 0.8333, 0.8333, 0.5175], ["Si", 0.6667, 1.0, 0.5175], ["Si", 0.8333, 0.3333, 0.5175], ["Si", 0.0, 0.6667, 0.5175], ["Si", 0.0, 0.1667, 0.5175], ["C", 0.1667, 0.6667, 0.5029], ["C", 0.3333, 0.0, 0.5029], ["C", 0.1667, 0.1667, 0.5029], ["C", 0.3333, 0.5, 0.5029], ["C", 0.5, 0.8333, 0.5029], ["C", 0.5, 0.3333, 0.5029], ["C", 0.6667, 0.6667, 0.5029], ["C", 0.8333, 0.0, 0.5029], ["C", 0.6667, 0.1667, 0.5029], ["C", 0.8333, 0.5, 0.5029], ["C", 0.0, 0.8333, 0.5029], ["C", 0.0, 0.3333, 0.5029], ["Si", 0.1667, 0.6667, 0.4593], ["Si", 0.3333, 0.0, 0.4593], ["Si", 0.1667, 0.1667, 0.4593], ["Si", 0.3333, 0.5, 0.4593], ["Si", 0.5, 0.8333, 0.4593], ["Si", 0.5, 0.3333, 0.4593], ["Si", 0.6667, 0.6667, 0.4593], ["Si", 0.8333, 0.0, 0.4593], ["Si", 0.6667, 0.1667, 0.4593], ["Si", 0.8333, 0.5, 0.4593], ["Si", 0.0, 0.8333, 0.4593], ["Si", 0.0, 0.3333, 0.4593], ["C", 1.0, 0.5, 0.4448], ["C", 0.1667, 0.8333, 0.4448], ["C", 0.0, 0.0, 0.4448], ["C", 0.1667, 0.3333, 0.4448], ["C", 0.3333, 0.6667, 0.4448], ["C", 0.3333, 0.1667, 0.4448], ["C", 0.5, 0.5, 0.4448], ["C", 0.6667, 0.8333, 0.4448], ["C", 0.5, 1.0, 0.4448], ["C", 0.6667, 0.3333, 0.4448], ["C", 0.8333, 0.6667, 0.4448], ["C", 0.8333, 0.1667, 0.4448], ["Si", 1.0, 0.5, 0.401], ["Si", 0.1667, 0.8333, 0.401], ["Si", 0.0, 0.0, 0.401], ["Si", 0.1667, 0.3333, 0.401], ["Si", 0.3333, 0.6667, 0.401], ["Si", 0.3333, 0.1667, 0.401], ["Si", 0.5, 0.5, 0.401], ["Si", 0.6667, 0.8333, 0.401], ["Si", 0.5, 1.0, 0.401], ["Si", 0.6667, 0.3333, 0.401], ["Si", 0.8333, 0.6667, 0.401], ["Si", 0.8333, 0.1667, 0.401], ["C", 0.1667, 0.6667, 0.3864], ["C", 0.3333, 0.0, 0.3864], ["C", 0.1667, 0.1667, 0.3864], ["C", 0.3333, 0.5, 0.3864], ["C", 0.5, 0.8333, 0.3864], ["C", 0.5, 0.3333, 0.3864], ["C", 0.6667, 0.6667, 0.3864], ["C", 0.8333, 0.0, 0.3864], ["C", 0.6667, 0.1667, 0.3864], ["C", 0.8333, 0.5, 0.3864], ["C", 0.0, 0.8333, 0.3864], ["C", 0.0, 0.3333, 0.3864], ["H", 0.1667, 0.6667, 0.3617], ["H", 0.3333, 0.0, 0.3617], ["H", 0.1667, 0.1667, 0.3617], ["H", 0.3333, 0.5, 0.3617], ["H", 0.5, 0.8333, 0.3617], ["H", 0.5, 0.3333, 0.3617], ["H", 0.6667, 0.6667, 0.3617], ["H", 0.8333, 0.0, 0.3617], ["H", 0.6667, 0.1667, 0.3617], ["H", 0.8333, 0.5, 0.3617], ["H", 0.0, 0.8333, 0.3617], ["H", 0.0, 0.3333, 0.3617], ["Si", 0.0026, 0.5016, 0.9994], ["Si", 0.1655, 0.8313, 0.0015], ["Si", 0.995, 0.9984, 0.0005], ["Si", 0.161, 0.3308, 0.9999], ["Si", 0.3349, 0.6684, 0.9991], ["Si", 0.3271, 0.1688, 0.001], ["Si", 0.4978, 0.5037, 0.9984], ["Si", 0.665, 0.8349, 0.0004], ["Si", 0.4981, 0.0015, 0.0019], ["Si", 0.6647, 0.3341, 0.9983], ["Si", 0.837, 0.6702, 0.9992], ["Si", 0.8244, 0.1723, 0.9953], ["C", 0.1684, 0.6671, 0.015], ["C", 0.33, 0.0023, 0.0152], ["C", 0.1614, 0.166, 0.0151], ["C", 0.3299, 0.4991, 0.0136], ["C", 0.4985, 0.8335, 0.0149], ["C", 0.498, 0.3359, 0.0128], ["C", 0.6668, 0.6674, 0.0138], ["C", 0.8303, 0.0048, 0.0127], ["C", 0.6641, 0.1696, 0.0146], ["C", 0.8329, 0.5005, 0.0132], ["C", 0.0002, 0.8353, 0.0151], ["C", 0.9952, 0.3316, 0.0133], ["Si", 0.1672, 0.6665, 0.0583], ["Si", 0.3326, 0.0005, 0.0586], ["Si", 0.1656, 0.1664, 0.0585], ["Si", 0.3326, 0.4999, 0.0578], ["Si", 0.4996, 0.833, 0.0584], ["Si", 0.5001, 0.3341, 0.0576], ["Si", 0.6667, 0.6666, 0.0578], ["Si", 0.8327, 0.0018, 0.0573], ["Si", 0.6672, 0.1677, 0.0579], ["Si", 0.8332, 0.4998, 0.0575], ["Si", 0.9999, 0.8336, 0.0585], ["Si", 0.9985, 0.3324, 0.0574], ["C", 0.1667, 0.5, 0.0727], ["C", 0.3333, 0.8333, 0.0727], ["C", 0.1667, 1.0, 0.0727], ["C", 0.3333, 0.3333, 0.0727], ["C", 0.5, 0.6667, 0.0727], ["C", 0.5, 0.1667, 0.0727], ["C", 0.6667, 0.5, 0.0727], ["C", 0.8333, 0.8333, 0.0727], ["C", 0.6667, 1.0, 0.0727], ["C", 0.8333, 0.3333, 0.0727], ["C", 0.0, 0.6667, 0.0727], ["C", 0.0, 0.1667, 0.0727], ["Si", 0.1667, 0.5, 0.1165], ["Si", 0.3333, 0.8333, 0.1165], ["Si", 0.1667, 1.0, 0.1165], ["Si", 0.3333, 0.3333, 0.1165], ["Si", 0.5, 0.6667, 0.1165], ["Si", 0.5, 0.1667, 0.1165], ["Si", 0.6667, 0.5, 0.1165], ["Si", 0.8333, 0.8333, 0.1165], ["Si", 0.6667, 1.0, 0.1165], ["Si", 0.8333, 0.3333, 0.1165], ["Si", 0.0, 0.6667, 0.1165], ["Si", 0.0, 0.1667, 0.1165], ["C", 0.1667, 0.6667, 0.1311], ["C", 0.3333, 0.0, 0.1311], ["C", 0.1667, 0.1667, 0.1311], ["C", 0.3333, 0.5, 0.1311], ["C", 0.5, 0.8333, 0.1311], ["C", 0.5, 0.3333, 0.1311], ["C", 0.6667, 0.6667, 0.1311], ["C", 0.8333, 0.0, 0.1311], ["C", 0.6667, 0.1667, 0.1311], ["C", 0.8333, 0.5, 0.1311], ["C", 0.0, 0.8333, 0.1311], ["C", 0.0, 0.3333, 0.1311], ["Si", 0.1667, 0.6667, 0.1748], ["Si", 0.3333, 0.0, 0.1748], ["Si", 0.1667, 0.1667, 0.1748], ["Si", 0.3333, 0.5, 0.1748], ["Si", 0.5, 0.8333, 0.1748], ["Si", 0.5, 0.3333, 0.1748], ["Si", 0.6667, 0.6667, 0.1748], ["Si", 0.8333, 0.0, 0.1748], ["Si", 0.6667, 0.1667, 0.1748], ["Si", 0.8333, 0.5, 0.1748], ["Si", 0.0, 0.8333, 0.1748], ["Si", 0.0, 0.3333, 0.1748], ["C", 1.0, 0.5, 0.1892], ["C", 0.1667, 0.8333, 0.1892], ["C", 0.0, 0.0, 0.1892], ["C", 0.1667, 0.3333, 0.1892], ["C", 0.3333, 0.6667, 0.1892], ["C", 0.3333, 0.1667, 0.1892], ["C", 0.5, 0.5, 0.1892], ["C", 0.6667, 0.8333, 0.1892], ["C", 0.5, 1.0, 0.1892], ["C", 0.6667, 0.3333, 0.1892], ["C", 0.8333, 0.6667, 0.1892], ["C", 0.8333, 0.1667, 0.1892], ["Si", 1.0, 0.5, 0.233], ["Si", 0.1667, 0.8333, 0.233], ["Si", 0.0, 0.0, 0.233], ["Si", 0.1667, 0.3333, 0.233], ["Si", 0.3333, 0.6667, 0.233], ["Si", 0.3333, 0.1667, 0.233], ["Si", 0.5, 0.5, 0.233], ["Si", 0.6667, 0.8333, 0.233], ["Si", 0.5, 1.0, 0.233], ["Si", 0.6667, 0.3333, 0.233], ["Si", 0.8333, 0.6667, 0.233], ["Si", 0.8333, 0.1667, 0.233], ["C", 0.1667, 0.6667, 0.2476], ["C", 0.3333, 0.0, 0.2476], ["C", 0.1667, 0.1667, 0.2476], ["C", 0.3333, 0.5, 0.2476], ["C", 0.5, 0.8333, 0.2476], ["C", 0.5, 0.3333, 0.2476], ["C", 0.6667, 0.6667, 0.2476], ["C", 0.8333, 0.0, 0.2476], ["C", 0.6667, 0.1667, 0.2476], ["C", 0.8333, 0.5, 0.2476], ["C", 0.0, 0.8333, 0.2476], ["C", 0.0, 0.3333, 0.2476], ["H", 0.1667, 0.6667, 0.2724], ["H", 0.3333, 0.0, 0.2724], ["H", 0.1667, 0.1667, 0.2724], ["H", 0.3333, 0.5, 0.2724], ["H", 0.5, 0.8333, 0.2724], ["H", 0.5, 0.3333, 0.2724], ["H", 0.6667, 0.6667, 0.2724], ["H", 0.8333, 0.0, 0.2724], ["H", 0.6667, 0.1667, 0.2724], ["H", 0.8333, 0.5, 0.2724], ["H", 0.0, 0.8333, 0.2724], ["H", 0.0, 0.3333, 0.2724], ["Ta", 0.488, 0.1479, 0.7026], ["O", 0.1397, 0.984, 0.9181], ["O", 0.5817, 0.4097, 0.8358], ["O", 0.0151, 0.5136, 0.6715], ["O", 0.5203, 0.8534, 0.7351], ["O", 0.6531, 0.8253, 0.9625], ["O", 0.5533, 0.8764, 0.8449], ["O", 0.2608, 0.2698, 0.901], ["Hf", 0.0295, 0.4038, 0.8154], ["Ta", 0.5499, 0.6843, 0.9321], ["O", 0.84, 0.6594, 0.672], ["O", 0.1753, 0.825, 0.9632], ["O", 0.6735, 0.9957, 0.7887], ["O", 0.912, 0.4684, 0.7895], ["Ta", 0.1276, 0.155, 0.9338], ["O", 0.8643, 0.6919, 0.9625], ["Ta", 0.6366, 0.2624, 0.8283], ["O", 0.1568, 0.1231, 0.7739], ["O", 0.152, 0.304, 0.9617], ["O", 0.1853, 0.2078, 0.7182], ["Ta", 0.1523, 0.4963, 0.7012], ["O", 0.7216, 0.6939, 0.9187], ["O", 0.9003, 0.7898, 0.882], ["O", 0.0988, 0.3328, 0.7822], ["Hf", 0.5118, 0.709, 0.7059], ["O", 0.3163, 0.8388, 0.8543], ["O", 0.3141, 0.5128, 0.7266], ["O", 0.4934, 0.5219, 0.9606], ["Ta", 0.952, 0.7955, 0.9235], ["Hf", 0.7186, 0.5918, 0.875], ["O", 0.5015, 0.0175, 0.6723], ["O", 0.8508, 0.8857, 0.7908], ["O", 0.634, 0.6395, 0.7246], ["Ta", 0.3686, 0.7757, 0.8187], ["O", 0.6639, 0.3334, 0.9601], ["O", 0.0328, 0.8587, 0.7255], ["O", 0.1344, 0.6433, 0.7222], ["O", 0.6495, 0.1531, 0.7269], ["Ta", 0.5451, 0.0172, 0.7582], ["O", 0.6482, 0.8249, 0.6723], ["O", 0.9765, 0.122, 0.9065], ["O", 0.6696, 0.6956, 0.8381], ["O", 0.3127, 0.8488, 0.9111], ["O", 0.826, 0.2854, 0.8388], ["O", 0.9069, 0.3408, 0.9043], ["Ta", 0.0117, 0.7033, 0.7028], ["Ta", 0.523, 0.5359, 0.8088], ["O", 0.0139, 0.6699, 0.9135], ["O", 0.5172, 0.1087, 0.8512], ["Hf", 0.3368, 0.0081, 0.9395], ["O", 0.6999, 0.0969, 0.8915], ["O", 0.0855, 0.3343, 0.8563], ["Ta", 0.7167, 0.8948, 0.8193], ["O", 0.9943, 0.9958, 0.962], ["Ta", 0.2276, 0.3248, 0.7539], ["O", 0.005, 0.0164, 0.6712], ["O", 0.1515, 0.3439, 0.6711], ["O", 0.5895, 0.1947, 0.7891], ["O", 0.6975, 0.5724, 0.7852], ["O", 0.5059, 0.1195, 0.9107], ["O", 0.0274, 0.5108, 0.9623], ["O", 0.8404, 0.5512, 0.7228], ["O", 0.5222, 0.516, 0.6722], ["O", 0.497, 0.7007, 0.7993], ["O", 0.9064, 0.016, 0.7337], ["O", 0.4872, 0.0024, 0.9648], ["Ta", 0.9924, 0.1435, 0.7005], ["O", 0.3769, 0.8942, 0.7877], ["O", 0.8571, 0.1627, 0.6728], ["O", 0.3052, 0.1619, 0.9623], ["O", 0.0318, 0.7966, 0.7837], ["O", 0.2356, 0.5433, 0.9011], ["O", 0.8667, 0.5962, 0.8412], ["Ta", 0.0057, 0.9466, 0.7626], ["O", 0.3599, 0.4663, 0.837], ["O", 0.031, 0.3281, 0.7236], ["O", 0.3441, 0.6708, 0.9606], ["Ta", 0.8818, 0.6197, 0.7993], ["O", 0.7056, 0.4105, 0.8978], ["O", 0.5253, 0.3308, 0.7226], ["Ta", 0.4811, 0.9437, 0.8829], ["Ta", 0.2971, 0.4351, 0.8789], ["O", 0.4939, 0.5417, 0.8919], ["O", 0.8029, 0.1881, 0.9583], ["Ta", 0.8971, 0.1959, 0.8772], ["O", 0.8478, 0.0403, 0.8448], ["O", 0.5273, 0.8123, 0.9045], ["O", 0.1452, 0.8163, 0.6706], ["O", 0.4029, 0.4089, 0.776], ["O", 0.3547, 0.1616, 0.6724], ["O", 0.3299, 0.6494, 0.6735], ["Hf", 0.1716, 0.6431, 0.932], ["Ta", 0.7152, 0.2679, 0.923], ["O", 0.1912, 0.6019, 0.8164], ["O", 0.3818, 0.0236, 0.7342], ["Ta", 0.6599, 0.5002, 0.7035], ["O", 0.6598, 0.3423, 0.6726]]}, "structure_after_r2scan": {"lattice_angstrom": [[9.228, 5.328, 0.0], [-9.228, 5.328, 0.0], [0.0, 0.0, 43.223]], "sites_fractional": [["Si", 0.0018, 0.5001, 0.6332], ["Si", 0.1667, 0.8321, 0.6332], ["Si", 0.0018, 0.0005, 0.6332], ["Si", 0.1671, 0.3342, 0.6332], ["Si", 0.3345, 0.665, 0.6344], ["Si", 0.3374, 0.1655, 0.6351], ["Si", 0.5043, 0.5007, 0.6344], ["Si", 0.6663, 0.8324, 0.6348], ["Si", 0.501, 0.0011, 0.6348], ["Si", 0.6677, 0.3337, 0.6345], ["Si", 0.8353, 0.6667, 0.6335], ["Si", 0.8369, 0.1652, 0.6351], ["C", 0.1692, 0.666, 0.6194], ["C", 0.3337, 0.9986, 0.6196], ["C", 0.1703, 0.1679, 0.6203], ["C", 0.3362, 0.4998, 0.6201], ["C", 0.4997, 0.8332, 0.6205], ["C", 0.5015, 0.3334, 0.6197], ["C", 0.6692, 0.6675, 0.6197], ["C", 0.8334, 0.9984, 0.6198], ["C", 0.6699, 0.1673, 0.6208], ["C", 0.8348, 0.4996, 0.6197], ["C", 0.0006, 0.8335, 0.6193], ["C", 0.0001, 0.333, 0.6192], ["Si", 0.1676, 0.6666, 0.5757], ["Si", 0.3334, 0.9997, 0.576], ["Si", 0.1678, 0.1671, 0.5761], ["Si", 0.334, 0.4999, 0.576], ["Si", 0.4995, 0.8332, 0.5763], ["Si", 0.5, 0.3333, 0.5761], ["Si", 0.6673, 0.6669, 0.576], ["Si", 0.8329, 0.9994, 0.5761], ["Si", 0.6675, 0.1668, 0.5764], ["Si", 0.8332, 0.4995, 0.5758], ["Si", 0.9997, 0.8333, 0.5757], ["Si", 0.9994, 0.333, 0.5757], ["C", 0.1667, 0.5, 0.5613], ["C", 0.3333, 0.8333, 0.5613], ["C", 0.1667, 1.0, 0.5613], ["C", 0.3333, 0.3333, 0.5613], ["C", 0.5, 0.6667, 0.5613], ["C", 0.5, 0.1667, 0.5613], ["C", 0.6667, 0.5, 0.5613], ["C", 0.8333, 0.8333, 0.5613], ["C", 0.6667, 1.0, 0.5613], ["C", 0.8333, 0.3333, 0.5613], ["C", 0.0, 0.6667, 0.5613], ["C", 0.0, 0.1667, 0.5613], ["Si", 0.1667, 0.5, 0.5175], ["Si", 0.3333, 0.8333, 0.5175], ["Si", 0.1667, 1.0, 0.5175], ["Si", 0.3333, 0.3333, 0.5175], ["Si", 0.5, 0.6667, 0.5175], ["Si", 0.5, 0.1667, 0.5175], ["Si", 0.6667, 0.5, 0.5175], ["Si", 0.8333, 0.8333, 0.5175], ["Si", 0.6667, 1.0, 0.5175], ["Si", 0.8333, 0.3333, 0.5175], ["Si", 0.0, 0.6667, 0.5175], ["Si", 0.0, 0.1667, 0.5175], ["C", 0.1667, 0.6667, 0.5029], ["C", 0.3333, 0.0, 0.5029], ["C", 0.1667, 0.1667, 0.5029], ["C", 0.3333, 0.5, 0.5029], ["C", 0.5, 0.8333, 0.5029], ["C", 0.5, 0.3333, 0.5029], ["C", 0.6667, 0.6667, 0.5029], ["C", 0.8333, 0.0, 0.5029], ["C", 0.6667, 0.1667, 0.5029], ["C", 0.8333, 0.5, 0.5029], ["C", 0.0, 0.8333, 0.5029], ["C", 0.0, 0.3333, 0.5029], ["Si", 0.1667, 0.6667, 0.4593], ["Si", 0.3333, 0.0, 0.4593], ["Si", 0.1667, 0.1667, 0.4593], ["Si", 0.3333, 0.5, 0.4593], ["Si", 0.5, 0.8333, 0.4593], ["Si", 0.5, 0.3333, 0.4593], ["Si", 0.6667, 0.6667, 0.4593], ["Si", 0.8333, 0.0, 0.4593], ["Si", 0.6667, 0.1667, 0.4593], ["Si", 0.8333, 0.5, 0.4593], ["Si", 0.0, 0.8333, 0.4593], ["Si", 0.0, 0.3333, 0.4593], ["C", 1.0, 0.5, 0.4448], ["C", 0.1667, 0.8333, 0.4448], ["C", 0.0, 0.0, 0.4448], ["C", 0.1667, 0.3333, 0.4448], ["C", 0.3333, 0.6667, 0.4448], ["C", 0.3333, 0.1667, 0.4448], ["C", 0.5, 0.5, 0.4448], ["C", 0.6667, 0.8333, 0.4448], ["C", 0.5, 1.0, 0.4448], ["C", 0.6667, 0.3333, 0.4448], ["C", 0.8333, 0.6667, 0.4448], ["C", 0.8333, 0.1667, 0.4448], ["Si", 1.0, 0.5, 0.401], ["Si", 0.1667, 0.8333, 0.401], ["Si", 0.0, 0.0, 0.401], ["Si", 0.1667, 0.3333, 0.401], ["Si", 0.3333, 0.6667, 0.401], ["Si", 0.3333, 0.1667, 0.401], ["Si", 0.5, 0.5, 0.401], ["Si", 0.6667, 0.8333, 0.401], ["Si", 0.5, 1.0, 0.401], ["Si", 0.6667, 0.3333, 0.401], ["Si", 0.8333, 0.6667, 0.401], ["Si", 0.8333, 0.1667, 0.401], ["C", 0.1667, 0.6667, 0.3864], ["C", 0.3333, 0.0, 0.3864], ["C", 0.1667, 0.1667, 0.3864], ["C", 0.3333, 0.5, 0.3864], ["C", 0.5, 0.8333, 0.3864], ["C", 0.5, 0.3333, 0.3864], ["C", 0.6667, 0.6667, 0.3864], ["C", 0.8333, 0.0, 0.3864], ["C", 0.6667, 0.1667, 0.3864], ["C", 0.8333, 0.5, 0.3864], ["C", 0.0, 0.8333, 0.3864], ["C", 0.0, 0.3333, 0.3864], ["H", 0.1667, 0.6667, 0.3617], ["H", 0.3333, 0.0, 0.3617], ["H", 0.1667, 0.1667, 0.3617], ["H", 0.3333, 0.5, 0.3617], ["H", 0.5, 0.8333, 0.3617], ["H", 0.5, 0.3333, 0.3617], ["H", 0.6667, 0.6667, 0.3617], ["H", 0.8333, 0.0, 0.3617], ["H", 0.6667, 0.1667, 0.3617], ["H", 0.8333, 0.5, 0.3617], ["H", 0.0, 0.8333, 0.3617], ["H", 0.0, 0.3333, 0.3617], ["Si", 0.0024, 0.4999, 0.9996], ["Si", 0.1653, 0.8296, 0.0015], ["Si", 0.995, 0.9971, 0.001], ["Si", 0.1611, 0.3291, 0.0002], ["Si", 0.3341, 0.6667, 0.9996], ["Si", 0.3273, 0.1668, 0.001], ["Si", 0.4977, 0.502, 0.9988], ["Si", 0.6649, 0.8329, 0.0005], ["Si", 0.498, 0.0001, 0.0019], ["Si", 0.6646, 0.3324, 0.9984], ["Si", 0.837, 0.6687, 0.9994], ["Si", 0.8245, 0.1703, 0.996], ["C", 0.1677, 0.6656, 0.0151], ["C", 0.3299, 0.0006, 0.0151], ["C", 0.1621, 0.1648, 0.0153], ["C", 0.3299, 0.4977, 0.0137], ["C", 0.4989, 0.8325, 0.0149], ["C", 0.4979, 0.3343, 0.0127], ["C", 0.6671, 0.6661, 0.0138], ["C", 0.8299, 0.0029, 0.0128], ["C", 0.6637, 0.1679, 0.0147], ["C", 0.8328, 0.4991, 0.0131], ["C", 0.0002, 0.8338, 0.0151], ["C", 0.9956, 0.3304, 0.0134], ["Si", 0.167, 0.6662, 0.0584], ["Si", 0.3324, 0.0002, 0.0586], ["Si", 0.1657, 0.1661, 0.0586], ["Si", 0.3324, 0.4995, 0.0578], ["Si", 0.4997, 0.8328, 0.0583], ["Si", 0.5, 0.3337, 0.0576], ["Si", 0.6668, 0.6662, 0.0578], ["Si", 0.8325, 0.0012, 0.0575], ["Si", 0.6669, 0.1674, 0.058], ["Si", 0.8331, 0.4994, 0.0575], ["Si", 0.0001, 0.8334, 0.0585], ["Si", 0.9985, 0.3321, 0.0575], ["C", 0.1667, 0.5, 0.0727], ["C", 0.3333, 0.8333, 0.0727], ["C", 0.1667, 1.0, 0.0727], ["C", 0.3333, 0.3333, 0.0727], ["C", 0.5, 0.6667, 0.0727], ["C", 0.5, 0.1667, 0.0727], ["C", 0.6667, 0.5, 0.0727], ["C", 0.8333, 0.8333, 0.0727], ["C", 0.6667, 1.0, 0.0727], ["C", 0.8333, 0.3333, 0.0727], ["C", 0.0, 0.6667, 0.0727], ["C", 0.0, 0.1667, 0.0727], ["Si", 0.1667, 0.5, 0.1165], ["Si", 0.3333, 0.8333, 0.1165], ["Si", 0.1667, 1.0, 0.1165], ["Si", 0.3333, 0.3333, 0.1165], ["Si", 0.5, 0.6667, 0.1165], ["Si", 0.5, 0.1667, 0.1165], ["Si", 0.6667, 0.5, 0.1165], ["Si", 0.8333, 0.8333, 0.1165], ["Si", 0.6667, 1.0, 0.1165], ["Si", 0.8333, 0.3333, 0.1165], ["Si", 0.0, 0.6667, 0.1165], ["Si", 0.0, 0.1667, 0.1165], ["C", 0.1667, 0.6667, 0.1311], ["C", 0.3333, 0.0, 0.1311], ["C", 0.1667, 0.1667, 0.1311], ["C", 0.3333, 0.5, 0.1311], ["C", 0.5, 0.8333, 0.1311], ["C", 0.5, 0.3333, 0.1311], ["C", 0.6667, 0.6667, 0.1311], ["C", 0.8333, 0.0, 0.1311], ["C", 0.6667, 0.1667, 0.1311], ["C", 0.8333, 0.5, 0.1311], ["C", 0.0, 0.8333, 0.1311], ["C", 0.0, 0.3333, 0.1311], ["Si", 0.1667, 0.6667, 0.1748], ["Si", 0.3333, 0.0, 0.1748], ["Si", 0.1667, 0.1667, 0.1748], ["Si", 0.3333, 0.5, 0.1748], ["Si", 0.5, 0.8333, 0.1748], ["Si", 0.5, 0.3333, 0.1748], ["Si", 0.6667, 0.6667, 0.1748], ["Si", 0.8333, 0.0, 0.1748], ["Si", 0.6667, 0.1667, 0.1748], ["Si", 0.8333, 0.5, 0.1748], ["Si", 0.0, 0.8333, 0.1748], ["Si", 0.0, 0.3333, 0.1748], ["C", 1.0, 0.5, 0.1892], ["C", 0.1667, 0.8333, 0.1892], ["C", 0.0, 0.0, 0.1892], ["C", 0.1667, 0.3333, 0.1892], ["C", 0.3333, 0.6667, 0.1892], ["C", 0.3333, 0.1667, 0.1892], ["C", 0.5, 0.5, 0.1892], ["C", 0.6667, 0.8333, 0.1892], ["C", 0.5, 1.0, 0.1892], ["C", 0.6667, 0.3333, 0.1892], ["C", 0.8333, 0.6667, 0.1892], ["C", 0.8333, 0.1667, 0.1892], ["Si", 1.0, 0.5, 0.233], ["Si", 0.1667, 0.8333, 0.233], ["Si", 0.0, 0.0, 0.233], ["Si", 0.1667, 0.3333, 0.233], ["Si", 0.3333, 0.6667, 0.233], ["Si", 0.3333, 0.1667, 0.233], ["Si", 0.5, 0.5, 0.233], ["Si", 0.6667, 0.8333, 0.233], ["Si", 0.5, 1.0, 0.233], ["Si", 0.6667, 0.3333, 0.233], ["Si", 0.8333, 0.6667, 0.233], ["Si", 0.8333, 0.1667, 0.233], ["C", 0.1667, 0.6667, 0.2476], ["C", 0.3333, 0.0, 0.2476], ["C", 0.1667, 0.1667, 0.2476], ["C", 0.3333, 0.5, 0.2476], ["C", 0.5, 0.8333, 0.2476], ["C", 0.5, 0.3333, 0.2476], ["C", 0.6667, 0.6667, 0.2476], ["C", 0.8333, 0.0, 0.2476], ["C", 0.6667, 0.1667, 0.2476], ["C", 0.8333, 0.5, 0.2476], ["C", 0.0, 0.8333, 0.2476], ["C", 0.0, 0.3333, 0.2476], ["H", 0.1667, 0.6667, 0.2724], ["H", 0.3333, 0.0, 0.2724], ["H", 0.1667, 0.1667, 0.2724], ["H", 0.3333, 0.5, 0.2724], ["H", 0.5, 0.8333, 0.2724], ["H", 0.5, 0.3333, 0.2724], ["H", 0.6667, 0.6667, 0.2724], ["H", 0.8333, 0.0, 0.2724], ["H", 0.6667, 0.1667, 0.2724], ["H", 0.8333, 0.5, 0.2724], ["H", 0.0, 0.8333, 0.2724], ["H", 0.0, 0.3333, 0.2724], ["Ta", 0.489, 0.1452, 0.7022], ["O", 0.1374, 0.978, 0.9185], ["O", 0.5831, 0.4026, 0.8355], ["O", 0.0157, 0.5116, 0.6717], ["O", 0.5246, 0.8496, 0.7346], ["O", 0.6539, 0.8211, 0.9624], ["O", 0.5508, 0.8636, 0.846], ["O", 0.2636, 0.265, 0.9017], ["Hf", 0.034, 0.3996, 0.8162], ["Ta", 0.5516, 0.6792, 0.9323], ["O", 0.8395, 0.6565, 0.672], ["O", 0.1756, 0.8219, 0.9632], ["O", 0.6678, 0.9838, 0.7894], ["O", 0.9127, 0.4595, 0.7902], ["Ta", 0.1277, 0.1515, 0.9345], ["O", 0.8643, 0.6883, 0.9625], ["Ta", 0.6434, 0.2596, 0.8277], ["O", 0.159, 0.1193, 0.7735], ["O", 0.1515, 0.3012, 0.9619], ["O", 0.1875, 0.2039, 0.7176], ["Ta", 0.1557, 0.4942, 0.701], ["O", 0.7234, 0.6904, 0.9186], ["O", 0.9006, 0.7806, 0.8819], ["O", 0.1043, 0.331, 0.7828], ["Hf", 0.5148, 0.7045, 0.7052], ["O", 0.3197, 0.8426, 0.8535], ["O", 0.317, 0.5106, 0.7263], ["O", 0.4938, 0.5185, 0.9609], ["Ta", 0.9532, 0.7888, 0.9235], ["Hf", 0.7189, 0.5846, 0.875], ["O", 0.5021, 0.0139, 0.6724], ["O", 0.854, 0.8837, 0.7911], ["O", 0.6374, 0.6372, 0.7246], ["Ta", 0.3711, 0.7729, 0.8185], ["O", 0.6626, 0.3289, 0.9601], ["O", 0.0294, 0.8485, 0.7258], ["O", 0.1349, 0.6388, 0.7224], ["O", 0.6505, 0.1491, 0.7267], ["Ta", 0.5463, 0.0115, 0.7578], ["O", 0.6509, 0.8236, 0.6723], ["O", 0.9756, 0.1151, 0.9071], ["O", 0.6711, 0.6879, 0.838], ["O", 0.3117, 0.8433, 0.9108], ["O", 0.8306, 0.2797, 0.8395], ["O", 0.9071, 0.3332, 0.9048], ["Ta", 0.0122, 0.697, 0.7021], ["Ta", 0.5231, 0.527, 0.8084], ["O", 0.0143, 0.6622, 0.9136], ["O", 0.5287, 0.1075, 0.8512], ["Hf", 0.3363, 0.0039, 0.9392], ["O", 0.701, 0.0891, 0.8925], ["O", 0.0877, 0.3252, 0.8569], ["Ta", 0.7152, 0.8841, 0.8196], ["O", 0.9945, 0.9946, 0.9626], ["Ta", 0.2273, 0.3197, 0.7533], ["O", 0.0066, 0.0125, 0.6712], ["O", 0.1514, 0.3397, 0.6712], ["O", 0.5929, 0.1873, 0.7888], ["O", 0.6995, 0.5642, 0.785], ["O", 0.5056, 0.114, 0.9104], ["O", 0.0277, 0.5078, 0.9625], ["O", 0.8407, 0.5442, 0.7225], ["O", 0.5214, 0.5139, 0.6724], ["O", 0.4981, 0.6931, 0.7999], ["O", 0.9101, 0.0136, 0.7335], ["O", 0.4862, 0.0004, 0.9647], ["Ta", 0.9937, 0.1397, 0.6999], ["O", 0.3754, 0.8863, 0.7868], ["O", 0.8581, 0.1609, 0.673], ["O", 0.3047, 0.1573, 0.9623], ["O", 0.0345, 0.7932, 0.7842], ["O", 0.2389, 0.5367, 0.9014], ["O", 0.8668, 0.5886, 0.8406], ["Ta", 0.0075, 0.9422, 0.7625], ["O", 0.3628, 0.4552, 0.8371], ["O", 0.0378, 0.3257, 0.7242], ["O", 0.3421, 0.6682, 0.9611], ["Ta", 0.8844, 0.6136, 0.7988], ["O", 0.7067, 0.4043, 0.8981], ["O", 0.5265, 0.3283, 0.7227], ["Ta", 0.4814, 0.9379, 0.8829], ["Ta", 0.2984, 0.4275, 0.8789], ["O", 0.4956, 0.5366, 0.892], ["O", 0.8025, 0.1845, 0.9587], ["Ta", 0.8968, 0.1884, 0.8775], ["O", 0.8424, 0.0286, 0.8459], ["O", 0.5264, 0.8073, 0.9051], ["O", 0.1467, 0.8152, 0.6707], ["O", 0.4033, 0.4035, 0.7754], ["O", 0.3554, 0.16, 0.6725], ["O", 0.3299, 0.6467, 0.6735], ["Hf", 0.1726, 0.637, 0.9321], ["Ta", 0.7151, 0.2608, 0.9236], ["O", 0.1941, 0.5972, 0.8188], ["O", 0.3838, 0.0202, 0.734], ["Ta", 0.6613, 0.4972, 0.7032], ["O", 0.6606, 0.3393, 0.6727]]}, "definitions": "The barrier for holes is the channel's valence edge less the insulator's, and that for electrons is the insulator's conduction edge less the channel's. By our own rule, the glass's valence edge passes over one filled level for every 20 anions, which in oxides usually puts it 0.2 to 0.7 eV under the highest, and with nitrogen can put it further. Its conduction edge passes over up to as many empty levels that are spread over fewer than ten atoms.", "run_times": ["r²SCAN and HSE06 on the channel's crystal (8 atoms): 8 s on 16 vCPUs (Intel Xeon).", "melt, quench and vibrations of the glass with PET-MAD, 6 runs (102 atoms): 1,448 to 2,273 s each on 4 vCPUs (AMD EPYC).", "r²SCAN relaxation of the glass in the DFT code, 6 runs (102 atoms): 154 to 651 s each on 16 vCPUs (AMD EPYC, Intel Xeon).", "levels of the glass in the DFT code, once with HSE06 and twice with dielectric-dependent PBE0, 6 runs (102 atoms): 283 to 591 s each on 16 vCPUs (AMD EPYC, Intel Xeon).", "melt and quench of the insulator on the channel with PET-MAD, 10 runs (265 atoms): 803 to 2,076 s each on 16 vCPUs (AMD EPYC, Intel Xeon).", "r²SCAN relaxation of the stack in the DFT code, 10 runs (361 atoms): 167 to 781 s each on 16 vCPUs (AMD EPYC, Intel Xeon)."]}